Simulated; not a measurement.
{"formula": "Fe9Ti3O16", "space_group": "Pnnm", "property": "magnetic ground state among collinear orders", "method": {"name": "r²SCAN+U (U = 2.5 eV on Fe and 1.4 eV on Ti)", "program": "dft", "known_error": "On oxides and halides with a U in our tests, it told rightly whether a magnet has a net moment or is an antiferromagnet in 158 of 184, missed measured ordered moments by 0.3 μB on average, and gave an order to 10 of 11 that really have none. Its competing phases and elements may have used any of our builds. Put on one zero, their energies agreed within 0.13 meV per atom in nine of ten, but about one magnetic run in fifty ended in another state."}, "notes": ["The moments are spins alone, and a site's is that within a sphere whose radius is about 0.4 of its atom's shortest bond.", "A label such as Fe1 counts that element's sites, in the structure's order.", "In our tests on oxides, the gap in r²SCAN with a U missed measured ones by 0.5 eV on average, and was about as often too wide as too narrow."], "caution": "Some of these results are doubtful; see the notes after them.", "values": {"magnetic_order": "ferrimagnetic", "kind_of_order_is_decided_in_this_method": true, "net_moment_μB_per_formula_unit": 2.0, "magnetisation_T": 0.075, "site_moments_μB": {"Fe1": 3.38, "Fe2": -3.3, "Fe3": -3.75, "Fe4": 3.38, "Ti1": -0.04, "Ti2": -0.06, "O1": -0.09, "O2": 0.05, "O3": -0.08, "O4": 0.09, "O6": -0.06}, "list_of_orders": [{"order": "the ground state's order (spins opposed in none of the Fe1–Fe4 pairs at 3.00 Å, all of the Fe2–Fe4 pairs at 3.48 Å and all of the Fe3–Fe4 pairs at 3.49 Å)", "energy_meV_per_magnetic_atom": -59}, {"order": "spins opposed in none of the Fe1–Fe4 pairs at 3.00 Å, all of the Fe2–Fe4 pairs at 3.48 Å and half of the Fe3–Fe4 pairs at 3.49 Å", "energy_meV_per_magnetic_atom": -53}, {"order": "spins opposed in all of the Fe1–Fe4 pairs at 3.00 Å, all of the Fe2–Fe4 pairs at 3.48 Å and all of the Fe3–Fe4 pairs at 3.49 Å", "energy_meV_per_magnetic_atom": -52}, {"order": "parallel spins", "energy_meV_per_magnetic_atom": 0}]}, "structure": {"cell": {"a": 8.637, "b": 11.988, "c": 5.984}, "sites": [["Fe", "2a", 0, 0, 0], ["Fe", "4g", 0.3692, 0.118, 0], ["Fe", "4g", 0.3631, 0.6288, 0], ["Fe", "8h", 0.2438, 0.8754, 0.2505], ["Ti", "2c", 0, 0.5, 0], ["Ti", "4g", 0.005, 0.2465, 0], ["O", "4g", 0.225, 0.7495, 0], ["O", "4g", 0.2292, 0.2588, 0], ["O", "4g", 0.2331, 0.5023, 0], ["O", "4g", 0.2317, 0.9885, 0], ["O", "8h", -0.0042, 0.6224, 0.2192], ["O", "8h", 0.0074, 0.1378, 0.242]], "relaxed_in": "r²SCAN+U (U = 2.5 eV on Fe and 1.4 eV on Ti)", "starting_structure": "a calculated one from the Materials Project"}, "ground_state": {"method": "r²SCAN+U", "program": "dft", "energy_above_hull_meV_per_atom": 13}, "notes_on_the_results": {"notes": ["By their coarse meshes of k-points, the list's energies can be several meV off.", "The lowest calculated mixture of competing phases rests on the fitted energy of Fe, with which that metal's compounds are usually off by 0.1 eV for each of its atoms, and seldom by over 0.3. Alloys and other metal-rich compounds of Fe are left out in r²SCAN+U, and one of them might lower the mixture.", "Spins are parallel out to 2.99 Å, and opposed in all of the Fe2–Fe4 pairs at 3.45 Å and in all of the Fe3–Fe4 pairs at 3.47 Å.", "This is the lowest state found from 87 collinear starts. The list's distances and energies, per Fe, are from rougher runs with fewer k-points, on the structure relaxed from parallel spins. With the two compared states relaxed and with the full k-points, this state lies 63 meV per Fe below parallel spins. The list leaves out further states, from −51 up.", "The electrons with a U may settle in several states, and this is the lowest that a search found in this cell."]}}